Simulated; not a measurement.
{"formula": "MgB2", "space_group": "P6/mmm", "property": "a first look at the phonon spectrum and its stability", "method": {"name": "harmonic phonons in a learned potential, starting from the crystal as relaxed in r²SCAN", "program": "the learned potential PET-MAD", "settings": {"potential": "PET-MAD"}, "run_in": "PET-MAD", "by_quantity": ["standard entropy: PET-MAD, harmonic, on a structure that the potential relaxed and DFT didn't, at 298 K", "heat capacity: PET-MAD, harmonic, at constant volume, on a structure that the potential relaxed and DFT didn't, at 298 K", "highest phonon at Γ without LO–TO splitting: PET-MAD, harmonic, on a structure that the potential relaxed and DFT didn't"], "in_general": "The potential, and not DFT, relaxes the crystal. Force constants come from moving each atom in a supercell. A potential has no electric fields or spins, so the LO–TO splitting is missing. In PET-MAD, 14 of 217 non-magnetic crystals known at room temperature have imaginary modes, and nine in ten of the stable ones' entropies lie within 8% of measured ones (CRC Handbook; Robie and Hemingway, 1995). The potential gives the forces, and no DFT is run. Our own scripts relax the crystal, and find the force constants and frequencies at the calculated wavevectors. phonopy interpolates, and the scripts sum over its modes."}, "notes": ["Dispersion: every mode's frequency in cm⁻¹ along three lines from Γ, in the reciprocal axes of the conventional cell, up to the wave that doubles the primitive cell. A point with * is interpolated."], "values": {"has_no_imaginary_phonon_by_a_learned_potential": true, "lowest_optical_phonon_at_Γ_(negative_if_imaginary)_by_a_learned_potential_in_cm⁻¹": 325, "highest_phonon_at_Γ_without_the_LO_shift_by_a_learned_potential_in_cm⁻¹": 605, "lowest_phonon_among_the_waves_that_double_the_cell_(negative_if_imaginary)_by_a_learned_potential_in_cm⁻¹": 212, "most_imaginary_phonon_(negative_or_0_if_there_is_none)_by_a_learned_potential_in_cm⁻¹": 0, "top_of_the_phonon_spectrum_by_a_learned_potential_in_cm⁻¹": 676, "mean_phonon_frequency_by_a_learned_potential_in_cm⁻¹": 401, "ratio_of_the_lowest_phonon_gap's_upper_edge_to_its_lower_(1_if_there_is_no_gap)_by_a_learned_potential": 1, "zero-point_energy_by_a_learned_potential_in_meV_per_atom": 74.7, "vibrational_entropy_at_298_K_by_a_learned_potential_in_J/(K·mol_of_atoms)": 14.3, "harmonic_heat_capacity_at_298_K_by_a_learned_potential_in_J/(K·mol_of_atoms)": 18.2}, "structure": {"cell": {"a": 3.068, "c": 3.514}, "sites": [["Mg", "1a", 0, 0, 0], ["B", "2d", "1/3", "2/3", 0.5]], "relaxed_in": "r²SCAN", "starting_structure": "a measured one from the Crystallography Open Database"}, "notes_on_the_results": {"notes": ["Harmonic phonons in the learned potential PET-MAD, which learned r²SCAN, from moving each atom in a supercell at least 12 Å across. The potential itself relaxed the crystal, to 9.37 Å³ per atom, and every value here is for that structure, which DFT didn't relax.", "Stability: no mode is imaginary at the wavevectors that were calculated, and the interpolation finds none between them, though it can miss a weak instability to a uniform strain.", "At Γ the optical modes are at 325 (×2), 377, 485 and 605 (×2) cm⁻¹. The whole spectrum's top is 676 cm⁻¹.", "On the zone's boundary, where a wave doubles the cell, the lowest mode at each point is 212 cm⁻¹ at A, 231 cm⁻¹ at M and 234 cm⁻¹ at L. The softest has 100% of its kinetic energy on B, and moves the atoms mostly perpendicular to c. B moves furthest.", "The spectrum has no gap wider than 6 cm⁻¹.", "The mean frequency is 401 cm⁻¹. By element it is 254 for Mg and 475 for B. At 298 K the root-mean-square displacement along one axis, averaged over all directions, is 0.079 Å for Mg and 0.076 Å for B.", "The zero-point energy is 74.7 meV per atom, and the vibrational free energy, with it, is 58 meV per atom at 298 K, −12 at 600 K and −159 at 1000 K. At 298 K the entropy is 14.3 and the heat capacity at constant volume 18.2 J/(K·mol of atoms), which is 73% of 3R. These leave out anharmonicity, thermal expansion and any part of the electrons or spins.", "Along (ζ, 0, 0), ζ = 0: 0 (×3), 325 (×2), 377, 485, 605 (×2); ζ = 1/8*: 75, 102, 152, 333, 345, 370, 483, 603, 619; ζ = 1/4: 150, 180, 248, 352, 358, 418, 472, 594, 644; ζ = 3/8*: 217, 220, 286, 340, 395, 443, 516, 578, 653; ζ = 1/2: 231, 248, 297, 343, 415, 419, 568, 569, 642.", "Along (ζ, ζ, 0), ζ = 0: as above; ζ = 1/6*: 172, 198, 262, 347, 387, 437, 466, 593, 646; ζ = 1/4: 236, 238, 277, 344, 425, 472, 528, 581, 631; ζ = 1/3*: 256, 260 (×2), 379 (×2), 542, 567, 577 (×2); ζ = 1/2: 231, 248, 297, 343, 415, 419, 568, 569, 642.", "Along (0, 0, ζ), ζ = 0: as above; ζ = 1/8*: 58 (×2), 101, 318 (×2), 380, 497, 603 (×2); ζ = 1/4: 114 (×2), 188, 296 (×2), 379, 512, 596 (×2); ζ = 3/8*: 167 (×2), 258, 262 (×2), 358, 509, 588 (×2); ζ = 1/2: 212 (×2), 223 (×2), 311, 320, 503, 585 (×2)."]}, "run_times": {"this_calculation": ["The learned potential PET-MAD, relaxation, and finite-displacement phonons in a supercell (192 atoms, 18 displacements): 26 s on 4 vCPUs (AMD EPYC).", "phonopy, phonon spectrum and thermal properties from given force constants (3 atoms): 2 s on 4 vCPUs (Intel Xeon).", "phonopy, phonon dispersion from given force constants (3 atoms): 3 s on 4 vCPUs (Intel Xeon).", "Together these used 2.1 vCPU-minutes."]}}